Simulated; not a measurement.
{"formula": "Cs4Ag3SrF12", "space_group": "Im-3m", "property": "Bader charges", "method": {"name": "r²SCAN, with Bader's analysis of the density", "program": "our DFT code", "known_error": "In our tests on over 100 crystals, our DFT code's and VASP's mean charges of an element differed by 0.01 e in the median, and by about 0.3 e at most, in perchlorates, where our DFT code's match a calculation with all the electrons."}, "notes": ["Sites are numbered by element in the order of the structure's list, and are given only where an element's atoms differ by 0.05 e or more.", "A Bader charge is not an oxidation state: in a salt it's usually smaller, and in an alloy it also counts how the atoms share the space.", "Our own script averages the atoms' charges, and gives any maximum of the density on a bond between two like atoms of a non-metal or metalloid to those atoms.", "Electrons between the atoms, as in an electride, count as an atom's unless the density has a maximum there.", "The remaining notes are on the crystal's structure and ground state.", "Without a U, r²SCAN can turn an insulating oxide or halide with moments into a metal.", "r²SCAN can give a metal moments that are too large, or that the real one lacks, and can choose the wrong order."], "caution": "The crystal's structure or ground state is in some doubt; see the notes after the results.", "structure": {"cell": {"a": 9.029}, "sites": [["Cs", "8c", 0.25, 0.25, 0.25], ["Ag", "6b", 0, 0.5, 0.5], ["Sr", "2a", 0, 0, 0], ["F", "12d", 0.25, 0, 0.5], ["F", "12e", 0.2616, 0, 0]], "relaxed_in": "r²SCAN", "starting_structure": "a calculated one from the Alexandria database"}, "values": {"mean_charges_e": {"Cs": 0.92, "Ag": 1.23, "Sr": 1.69, "F": -0.75}, "charges_of_unlike_sites_e": {"F1": -0.73, "F2": -0.78}, "mean_basin_volumes_Å3": {"Cs": 32.4, "Ag": 14.7, "Sr": 15.9, "F": 14.9}}, "ground_state": {"method": "r²SCAN", "program": "our DFT code", "energy_above_hull_meV_per_atom": 41, "magnetic_order": "ferromagnetic"}, "notes_on_the_results": {"notes": ["The remaining notes are on the crystal's structure and ground state.", "The Ag ions lie on a symmetry axis and, by a rough count from the net moment, may have their d level partly filled, and no run started from a Jahn–Teller distortion that alternates from ion to ion. So r²SCAN could have missed a gap that needs such a distortion, or an order of the orbitals or charges."]}, "run_times": {"this_property": ["Our DFT code, r²SCAN single point with Bader charges (20 atoms, 256 k-points, spin-polarised): 41 s on 16 vCPUs (Intel Xeon)."]}}